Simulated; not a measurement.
{"formula": "ErCuP2", "space_group": "Pnma", "property": "Bader charges", "method": {"name": "r²SCAN, with Bader's analysis of the density", "program": "our DFT code", "known_error": "In our tests on ten compounds of lanthanides with 4f in the core, our DFT code's charge on the lanthanide was 0.03 to 0.08 e higher than VASP's, and no other element's differed by more."}, "notes": ["Sites are numbered by element in the order of the structure's list, and are given only where an element's atoms differ by 0.05 e or more.", "A Bader charge is not an oxidation state: in a salt it's usually smaller, and in an alloy it also counts how the atoms share the space.", "Our own script averages the atoms' charges, and gives any maximum of the density on a bond between two like atoms of a non-metal or metalloid to those atoms.", "Electrons between the atoms, as in an electride, count as an atom's unless the density has a maximum there.", "The remaining notes are on the crystal's structure and ground state.", "Er is calculated as trivalent, with its 4f electrons held in the core, so their moment and levels are left out. Its PAW file is pslibrary's, regenerated with an added f projector that was set by agreement with VASP."], "caution": "The crystal's structure or ground state is in some doubt; see the notes after the results.", "values": {"mean_charges_e": {"Er": 1.71, "Cu": 0.18, "P": -0.95}, "charges_of_unlike_sites_e": {"P1": -0.63, "P2": -1.26}, "mean_basin_volumes_Å3": {"Er": 14.5, "Cu": 11.6, "P": 20.1}}, "structure": {"cell": {"a": 19.309, "b": 3.689, "c": 3.72}, "sites": [["Er", "4c", 0.1171, 0.25, 0.2187], ["Cu", "4c", 0.2501, 0.25, 0.7187], ["P", "4c", 0.0017, 0.25, 0.693], ["P", "4c", 0.3282, 0.25, 0.219]], "relaxed_in": "r²SCAN", "starting_structure": "a calculated one from the Materials Project"}, "ground_state": {"method": "r²SCAN", "program": "our DFT code", "energy_above_hull_meV_per_atom": 12, "magnetic_order_without_4f_moments": "none"}, "notes_on_the_results": {"notes": ["The remaining notes are on the crystal's structure and ground state.", "Only estimates put some other structures of this formula higher, so one may still be lower. They rest partly on a stored DFT result in VASP's r²SCAN, shifted by a fit to the scale of our DFT code's r²SCAN, and partly on a structure that a learned potential relaxed, and DFT didn't."]}, "run_times": {"this_property": ["Our DFT code, r²SCAN single point with Bader charges (16 atoms, 352 k-points): 25 s on 16 vCPUs (AMD EPYC)."]}}